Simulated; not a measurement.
{"formula": "BaAgS5", "space_group": "C2/c", "property": "optical response and colour of a metal", "method": {"name": "r²SCAN+rVV10", "program": "dft", "known_error": "In our tests on 21 metals, its reflectance near 633 nm missed the measured one by 4 percentage points in the median, but by 19 to 28 in copper, TiN and AuAl₂, and in an earlier test by 38 in VN."}, "notes": ["The spectrum is that of independent particles, without local fields or spin–orbit coupling. The free electrons' damping isn't calculated, but taken as 0.1 eV. The transitions between bands are smeared by 0.1 eV, and their lifetimes, which would smooth peaks and dips, are left out.", "A reflectance is a flat surface's at normal incidence, and the colour is that of its mirror reflection in daylight. They and ε are means over polarisations. The film is free-standing and has that mean ε, and the sunlight is AM1.5G. The sphere is far smaller than the wavelength, and a value for a range is a mean over photon energy. The dip is the lowest clear local minimum from 390 to 750 nm, and its place is only rough.", "The remaining notes are on the crystal's structure and ground state.", "r²SCAN+rVV10 puts Cu's and Ag's filled d levels too high, so such a compound's gap is typically 0.6 to 1.1 eV too narrow, and can close."], "values": {"unscreened_plasma_energy_of_free_electrons_eV": null, "polarisation_of_plasmon_and_onset": "none, as they are those of the mean ε", "lowest_plasmon_eV": null, "interband_onset_eV": null, "reflectance_percent": {"450 nm": 20, "550 nm": 17, "633 nm": 15, "650 nm": 14}, "permittivity_at_633_nm": {"ε1": 4.9, "ε2": 1.4}, "dip_in_reflectance": {"wavelength_nm": 680, "reflectance_percent": 13}, "interband_ε2": {"0.5 eV": 12, "0.75 eV": 9.6, "1 eV": 4.8, "1.25 eV": 2.4, "1.5 eV": 3.4, "2 eV": 1.5, "3 eV": 2.8, "5 eV": 5.1}, "colour_CIELAB": {"L*": 49, "a*": -1, "b*": -5, "C*": 6}, "sunlight_absorbed_by_an_opaque_piece_percent": 75, "daylight_through_a_10_nm_film_percent": 80, "width_of_hyperbolic_range_eV": 0.3, "absorption_of_a_small_sphere_in_water_um2_per_um3": {"400 to 700 nm": 6.1, "700 to 1350 nm": 11}, "mean_interband_ε2_from_800_to_2500_nm": 5.9}, "structure": {"cell": {"a": 8.508, "b": 7.474, "c": 11.29, "beta": 109.5}, "sites": [["Ag", "4c", 0.25, 0.25, 0], ["Ba", "4e", 0, 0.15, 0.25], ["S", "4e", 0, 0.674, 0.25], ["S", "8f", 0.1104, 0.4793, 0.6524], ["S", "8f", 0.1282, 0.022, 0.5378]], "relaxed_in": "r²SCAN+rVV10", "starting_structure": "a calculated one from the Alexandria database"}, "ground_state": {"method": "r²SCAN+rVV10", "program": "dft", "energy_above_hull_meV_per_atom": 113, "magnetic_order": "none"}, "notes_on_the_results": {"notes": ["In this method it is a semimetal, whose few free carriers depend on how the Fermi level is smeared. Their plasma energy comes out about 1.0 eV (1.6 nearly perpendicular to the ab plane, 0.6 at 10° from a and 0.4 along b), which is too rough to count as a value, and the plasmon gets none either.", "Up to 8 eV, the mean ε₂ of the transitions between bands has a local peak of 6.5 at 5.6 eV. It is already over 1 at 0.3 eV, the lowest energy that is looked at, so no onset is given.", "At 633 nm, by axis, ε is 2.4 + 1.3i at 44° from c, 5.1 + 0.95i along b and 7.1 + 2.0i at 24° from a. Depending on the polarisation, the reflectance runs from 8 to 21%, a contrast of 13 points.", "Between 0.5 and 5 eV, a small sphere of it in water absorbs with its most prominent peak at 1.32 eV, where its cross-section for each volume is 20 μm² per μm³ and ε is −3.0 + 2.5i for the polarisation that absorbs most. The sphere's plasmon needs ε₁ near −3.5 and a small ε₂.", "From 1.05 eV to 1.35 eV the crystal is hyperbolic: ε₁ is negative for one polarisation and positive for another, and in both larger in size than ε₂. The loss matters least at 1.24 eV, where ε is −5.0 + 3.3i at 37° from c and 5.4 + 1.4i along b. Its lower end is set by the negative ε₁, and just beyond it ε is −9.0 + 9.0i at 38° from c. Its upper end is set by the negative ε₁, and just beyond it ε is −2.4 + 2.4i at 39° from c."]}, "run_times": {"this_property": ["r²SCAN+rVV10 single point with independent-particle optics (14 atoms, 192 k-points, 163 bands, k·p interpolation between the k-points): 43 s on 16 vCPUs (AMD EPYC)."]}}